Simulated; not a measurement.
{"material": "amorphous SiO₂/largely crystalline HfO₂ with an oxide layer of 50% La and 50% Lu", "family": "dipole layers between amorphous silica and largely crystalline hafnia", "design": {"dopant": "La", "codopant": "Lu", "share": 50}, "added_cations_1e14_per_cm2": {"La": 3.63, "Lu": 3.63}, "method": "Learned potentials made this structure. NEP89 quenched the two films, and PET-MAD relaxed them, and then, with every mass set to 25 u, melted the middle of the stack at 5000 K, held it at 3200 K for 4.5 ps, cooled it to 1400 K in 9 ps and then to 100 K, and relaxed it. r²SCAN at 500 eV (PAW, Γ point, dipole correction) then relaxed it for up to 12 steps, towards 0.12 eV/Å. Atoms tagged 0 stayed where the potentials put them, and those tagged 2 moved as one body. The undoped stacks' and crystalline oxides' values were calculated beforehand in the DFT code, with the same PAW files. A threshold shift is the vacuum step of a blank, which is the same stack with a layer of HfO₂, less this stack's.", "check_against_measurements": "This method missed its check: for six elements, differences between mean shifts were 0.32 V off, where 0.25 was allowed and predicting no change gives 0.44. That supports a large change's direction, and not its size. The other quantities are unchecked. No measured shift was compared for Lu.", "limits": "There is no silicon channel, gate metal or fixed charge, and the layer was put at the interface by hand. The potentials have no explicit long-range electrostatics. PET-MAD's energies favour large dipoles more than r²SCAN's do, so it probably exaggerates differences between layers. The slab's free faces can set its gap. The melt's height is fixed by an assumed volume for each oxide, which the added thickness mostly repeats.", "note": "This is one small glass. Its step scatters from glass to glass by 0.6 to 1.2 V, depending on the layer, so only the mean of many is a prediction. A state's shares are as the DFT code divides it among the atoms, and another division would give other shares.", "zero_of_the_shifts": "The blank only adds HfO₂ to HfO₂, which should shift nothing, yet its vacuum step lies 0.26 ± 0.05 V from that of the stack with no layer, for an unknown cause. So the zero of these shifts is unsure by about that much, and those from the blank were mostly more negative than the measured ones.", "threshold_shift_of_all_cells_V": {"mean": -0.413, "standard_error": 0.068, "cells": 128, "mean_from_the_stack_with_no_layer": -0.148}, "r2SCAN": {"vacuum_step_hafnia_less_silica_eV": -0.256, "slab_gap_eV": 4.098, "highest_filled_state_shares": {"O": 0.95, "Si": 0.0, "Hf": 0.04, "La": 0.0, "Lu": 0.01}, "lowest_empty_state_shares": {"O": 0.61, "Si": 0.27, "Hf": 0.01, "La": 0.09, "Lu": 0.01}, "threshold_shift_V": -1.337, "largest_force_left_eV_per_angstrom": 0.326, "dopants": {"La": {"effective_coordination_number": 4.59, "oxygen_bond_angstrom": 2.386, "share_of_its_oxygens_on_Si": 0.71, "share_of_its_oxygens_on_Hf": 0.29}, "Lu": {"effective_coordination_number": 5.4, "oxygen_bond_angstrom": 2.202, "share_of_its_oxygens_on_Si": 0.3, "share_of_its_oxygens_on_Hf": 0.75}}, "Si_O_Si_bridges": 40, "oxygens_on_one_Si": 15, "O_O_bonds": 0}, "structure_from_the_learned_potentials": {"cell_angstrom": [10.5, 10.5, 29.0], "elements": "O O O Si O O Si O O Si Si Si O O Si Si O Si O Si O Si Si Si O O Si O Si O O O Si Si O O Si O O Si O O Si O O O O O O O O O O Si O Si Si O O Si O O O O O O O O Si O O O O O O O Hf Hf Hf Hf Hf Hf O Hf O Hf O O O O Hf O Hf O O O Hf O O Hf O O O O O O Hf Hf O O O O Hf Hf O O O O O O O O O O Hf O O O O O Hf Hf Hf Hf O Hf O Hf O O O O O Hf O O O O O La La Lu Lu O O Lu O La O O Lu La O O", "tags": "10010000100000111011110111110010001010000100001011110011000110000111010121122221211111121222112222112211111121212121211121222121221122221212122111111111111111111111", "positions_angstrom": [[0.532, 0.71, 12.536], [1.394, 6.51, 7.369], [8.62, 4.161, 5.112], [0.2, 8.131, 10.874], [8.257, 10.079, 8.651], [5.277, 7.773, 5.584], [3.845, 8.242, 6.151], [9.301, 0.424, 6.55], [5.072, 8.238, 10.193], [4.896, 7.31, 8.862], [1.675, 0.043, 8.737], [8.517, 4.153, 8.24], [9.757, 8.275, 7.283], [2.667, 0.768, 7.7], [8.331, 9.88, 10.255], [6.657, 0.856, 12.296], [5.539, 2.021, 12.068], [6.628, 7.547, 6.437], [4.323, 5.875, 9.338], [2.016, 0.301, 11.989], [4.16, 1.738, 9.809], [5.145, 7.848, 16.671], [4.367, 3.67, 6.154], [6.043, 8.502, 11.502], [6.545, 0.179, 16.259], [9.851, 8.166, 14.8], [7.065, 4.04, 10.608], [1.336, 6.365, 14.759], [2.022, 5.938, 5.986], [6.277, 7.185, 8.004], [9.865, 9.468, 10.643], [3.202, 4.806, 6.02], [3.911, 0.792, 6.69], [8.727, 9.536, 7.201], [6.385, 2.934, 9.593], [3.847, 7.892, 7.755], [10.242, 6.525, 14.872], [3.892, 2.138, 5.732], [4.679, 3.568, 7.744], [0.535, 7.675, 8.09], [0.061, 2.708, 6.28], [7.773, 3.614, 11.979], [7.195, 4.681, 5.782], [7.486, 8.92, 6.37], [1.434, 8.998, 8.333], [0.747, 5.16, 5.27], [6.279, 7.087, 19.95], [3.81, 9.864, 5.909], [0.123, 7.168, 9.596], [7.847, 0.709, 11.089], [5.785, 9.987, 12.162], [2.873, 1.683, 12.093], [7.202, 4.192, 7.32], [10.064, 4.243, 5.931], [6.009, 5.168, 11.151], [4.372, 5.343, 10.88], [5.148, 2.332, 8.672], [7.341, 6.294, 5.721], [0.371, 0.977, 8.536], [4.116, 2.308, 11.323], [1.995, 10.412, 10.357], [2.702, 7.331, 5.397], [9.688, 4.899, 7.383], [8.979, 2.593, 8.356], [5.714, 4.137, 5.304], [3.61, 6.302, 11.84], [3.804, 3.863, 11.116], [8.229, 4.755, 9.695], [9.943, 1.676, 7.405], [6.018, 7.469, 12.699], [5.21, 1.019, 7.686], [0.925, 7.781, 12.16], [9.847, 0.856, 23.888], [2.965, 7.102, 19.927], [9.854, 4.37, 20.222], [1.098, 3.249, 21.872], [2.85, 4.666, 22.354], [1.098, 2.004, 23.46], [8.104, 7.248, 23.463], [8.076, 3.017, 19.717], [6.35, 4.668, 22.353], [8.051, 1.457, 15.801], [2.603, 9.774, 13.097], [9.793, 0.312, 18.55], [2.462, 0.026, 16.354], [2.552, 0.393, 18.364], [6.253, 9.672, 20.204], [8.109, 8.498, 21.881], [8.205, 4.318, 18.236], [1.1, 5.777, 22.073], [9.851, 9.913, 22.366], [1.101, 8.498, 21.88], [1.01, 2.993, 19.719], [1.005, 4.277, 18.205], [9.854, 8.545, 23.843], [2.849, 8.547, 23.836], [8.099, 2.002, 23.458], [2.848, 3.299, 23.828], [9.659, 6.237, 16.398], [8.116, 8.146, 19.874], [9.848, 3.298, 23.834], [4.599, 0.528, 22.07], [9.791, 9.618, 20.254], [0.921, 1.556, 18.17], [1.092, 6.839, 18.218], [2.926, 4.358, 20.174], [4.626, 8.212, 19.799], [5.115, 3.533, 15.904], [4.601, 5.781, 22.065], [6.602, 7.376, 16.141], [6.347, 3.298, 23.824], [6.293, 1.848, 19.762], [2.847, 9.915, 22.362], [6.368, 0.294, 18.412], [2.854, 6.104, 23.882], [2.831, 1.885, 19.796], [8.101, 0.525, 22.074], [4.258, 2.104, 14.996], [5.025, 5.11, 14.801], [4.28, 8.432, 15.455], [2.849, 0.858, 23.884], [4.671, 4.011, 17.922], [1.097, 0.526, 22.075], [4.597, 3.254, 21.87], [6.349, 9.916, 22.362], [9.735, 1.835, 19.96], [6.351, 6.104, 23.881], [9.884, 7.062, 20.046], [8.105, 3.249, 21.872], [8.102, 5.778, 22.07], [1.128, 8.145, 19.76], [4.556, 2.961, 19.726], [4.598, 2.004, 23.454], [4.602, 7.251, 23.46], [9.85, 6.103, 23.886], [9.851, 4.664, 22.358], [7.035, 3.199, 15.672], [1.101, 7.25, 23.464], [8.059, 9.469, 18.353], [6.352, 8.546, 23.834], [2.958, 9.651, 20.029], [4.6, 8.503, 21.878], [6.347, 0.858, 23.882], [9.907, 5.648, 18.443], [6.296, 4.339, 20.187], [9.409, 10.365, 16.454], [9.814, 1.907, 14.864], [7.549, 1.118, 13.62], [8.186, 6.896, 18.272], [2.994, 7.385, 13.623], [9.574, 2.479, 12.804], [4.424, 0.176, 15.684], [2.77, 5.576, 18.41], [0.933, 9.526, 18.316], [5.126, 9.047, 17.876], [6.464, 5.582, 18.429], [4.51, 1.107, 17.883], [0.644, 10.27, 14.914], [4.558, 6.679, 17.668], [8.078, 1.574, 17.959], [8.526, 8.212, 16.536], [6.96, 5.62, 13.672], [7.517, 8.6, 10.786], [9.284, 5.65, 13.87]]}, "structure_after_r2SCAN": {"cell_angstrom": [10.5, 10.5, 29.0], "elements": "O O O Si O O Si O O Si Si Si O O Si Si O Si O Si O Si Si Si O O Si O Si O O O Si Si O O Si O O Si O O Si O O O O O O O O O O Si O Si Si O O Si O O O O O O O O Si O O O O O O O Hf Hf Hf Hf Hf Hf O Hf O Hf O O O O Hf O Hf O O O Hf O O Hf O O O O O O Hf Hf O O O O Hf Hf O O O O O O O O O O Hf O O O O O Hf Hf Hf Hf O Hf O Hf O O O O O Hf O O O O O La La Lu Lu O O Lu O La O O Lu La O O", "tags": "10010000100000111011110111110010001010000100001011110011000110000111010121122221211111121222112222112211111121212121211121222121221122221212122111111111111111111111", "positions_angstrom": [[0.294, 1.033, 12.449], [1.394, 6.51, 7.369], [8.62, 4.161, 5.112], [0.044, 8.097, 10.877], [8.257, 10.079, 8.651], [5.277, 7.773, 5.584], [3.845, 8.242, 6.151], [9.301, 0.424, 6.55], [4.985, 8.242, 10.158], [4.896, 7.31, 8.862], [1.675, 0.043, 8.737], [8.517, 4.153, 8.24], [9.757, 8.275, 7.283], [2.667, 0.768, 7.7], [8.209, 9.86, 10.248], [6.45, 0.793, 12.156], [5.366, 2.023, 12.048], [6.628, 7.547, 6.437], [4.415, 5.834, 9.302], [1.741, 0.501, 11.937], [4.084, 1.787, 9.759], [4.513, 7.968, 16.299], [4.367, 3.67, 6.154], [5.93, 8.479, 11.476], [5.607, 0.575, 15.854], [9.576, 8.094, 14.584], [7.086, 3.966, 10.639], [0.834, 5.956, 14.7], [2.022, 5.938, 5.986], [6.277, 7.185, 8.004], [9.742, 9.453, 10.709], [3.202, 4.806, 6.02], [3.911, 0.792, 6.69], [8.727, 9.536, 7.201], [6.375, 2.908, 9.592], [3.847, 7.892, 7.755], [9.79, 6.44, 14.624], [3.892, 2.138, 5.732], [4.679, 3.568, 7.744], [0.535, 7.675, 8.09], [0.061, 2.708, 6.28], [7.833, 3.43, 11.937], [7.195, 4.681, 5.782], [7.486, 8.92, 6.37], [1.434, 8.998, 8.333], [0.747, 5.16, 5.27], [5.518, 7.142, 19.534], [3.81, 9.864, 5.909], [0.071, 7.168, 9.577], [7.578, 0.668, 10.949], [5.504, 9.966, 12.013], [2.686, 1.817, 11.971], [7.202, 4.192, 7.32], [10.064, 4.243, 5.931], [5.988, 5.053, 11.227], [4.385, 5.359, 10.858], [5.148, 2.332, 8.672], [7.341, 6.294, 5.721], [0.371, 0.977, 8.536], [3.986, 2.369, 11.259], [1.872, 10.448, 10.368], [2.702, 7.331, 5.397], [9.688, 4.899, 7.383], [8.979, 2.593, 8.356], [5.714, 4.137, 5.304], [3.593, 6.401, 11.718], [3.694, 3.93, 11.072], [8.2, 4.746, 9.697], [9.943, 1.676, 7.405], [5.979, 7.459, 12.678], [5.21, 1.019, 7.686], [0.722, 7.667, 12.169], [9.078, 0.886, 23.438], [2.199, 7.16, 19.403], [9.087, 4.423, 19.775], [0.328, 3.279, 21.422], [2.081, 4.696, 21.904], [0.328, 2.034, 23.01], [7.334, 7.278, 23.013], [7.328, 3.055, 19.293], [5.58, 4.697, 21.903], [7.395, 1.599, 15.404], [2.293, 9.98, 13.071], [9.055, 0.386, 18.13], [1.942, 0.122, 15.951], [1.843, 0.471, 17.97], [5.518, 9.714, 19.766], [7.34, 8.528, 21.431], [7.42, 4.364, 17.792], [0.33, 5.807, 21.623], [9.081, 9.942, 21.916], [0.332, 8.528, 21.43], [0.269, 3.043, 19.274], [0.233, 4.331, 17.749], [9.084, 8.574, 23.393], [2.08, 8.576, 23.386], [7.33, 2.031, 23.008], [2.078, 3.329, 23.379], [8.794, 6.116, 15.902], [7.34, 8.222, 19.422], [9.079, 3.327, 23.384], [3.829, 0.558, 21.62], [9.04, 9.662, 19.79], [0.19, 1.606, 17.7], [0.271, 6.902, 17.711], [2.15, 4.397, 19.685], [3.875, 8.274, 19.373], [4.386, 3.572, 15.521], [3.831, 5.811, 21.615], [5.964, 7.528, 15.709], [5.577, 3.328, 23.374], [5.613, 1.896, 19.398], [2.078, 9.944, 21.912], [5.614, 0.414, 17.974], [2.084, 6.134, 23.432], [1.993, 1.915, 19.465], [7.332, 0.554, 21.624], [3.318, 2.296, 14.645], [4.317, 5.228, 14.509], [3.636, 8.49, 15.068], [2.079, 0.888, 23.435], [3.943, 4.075, 17.489], [0.327, 0.556, 21.625], [3.827, 3.284, 21.42], [5.579, 9.945, 21.912], [9.008, 1.881, 19.538], [5.581, 6.134, 23.431], [9.125, 7.115, 19.611], [7.335, 3.279, 21.422], [7.332, 5.807, 21.62], [0.359, 8.199, 19.282], [3.79, 2.937, 19.291], [3.828, 2.034, 23.004], [3.833, 7.28, 23.01], [9.08, 6.132, 23.436], [9.081, 4.694, 21.908], [6.329, 3.356, 15.12], [0.331, 7.279, 23.014], [7.318, 9.534, 17.872], [5.582, 8.576, 23.384], [2.186, 9.685, 19.592], [3.831, 8.533, 21.428], [5.577, 0.888, 23.432], [9.128, 5.665, 18.051], [5.536, 4.371, 19.759], [8.646, 10.434, 15.974], [9.252, 2.252, 14.72], [7.195, 0.81, 13.55], [7.442, 6.954, 17.832], [2.616, 6.994, 13.609], [9.877, 3.322, 12.992], [3.649, 0.217, 14.748], [2.0, 5.623, 17.914], [0.184, 9.585, 17.815], [4.451, 9.135, 17.482], [5.682, 5.619, 18.06], [3.754, 1.294, 17.807], [0.043, 10.409, 14.662], [3.872, 6.757, 17.198], [7.364, 1.638, 17.562], [7.919, 8.255, 16.131], [6.626, 5.587, 13.785], [7.414, 8.563, 10.767], [9.054, 5.598, 13.408]]}, "run_times": ["melt and quench of 2 cells with the learned potential PET-MAD, 64 runs (164 atoms): 2,017 to 5,329 s each on 4 vCPUs (AMD EPYC, Intel Xeon).", "r²SCAN relaxation, 128 runs (164 atoms): 129 to 757 s each on 16 vCPUs (AMD EPYC, Intel Xeon).", "HSE06 single point, 4 runs (164 atoms): 446 to 732 s each on 16 vCPUs (AMD EPYC, Intel Xeon)."]}